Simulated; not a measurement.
{"formula": "K4Si23", "space_group": "Pm-3n", "property": "sound speeds, the Debye temperature, and rough estimates of the thermal conductivity", "method": {"name": "Christoffel's equation for sound, starting from the crystal as relaxed in MS2", "program": "VASP 6.6.1", "run_in": "MS2", "by_quantity": ["Debye temperature, longitudinal speed of sound, transverse speed of sound: MS2, from the elastic constants"], "in_general": "The elastic constants, from strained cells in the ground state's own method, give the speeds and the Debye temperature. Cahill's model gives the conductivity of a glass, and Slack's formula a rough one for the crystal, with no scattering calculated and the anharmonicity guessed from Poisson's ratio. In our test on 51 measured crystals, with r²SCAN's elastic constants, Slack's was typically off by a factor of 2.6, either way. The ground state's own program gives the stresses. Our own scripts fit the elastic constants to them, and apply the published formulas."}, "structure": {"cell": {"a": 10.247}, "sites": [["K", "2a", 0, 0, 0], ["K", "6c", 0.25, 0, 0.5], ["Si", "6d", 0.25, 0.5, 0], ["Si", "16i", 0.1848, 0.1848, 0.1848], ["Si", "24k", 0, 0.1184, 0.3067]], "relaxed_in": "MS2", "starting_structure": "a calculated one from the Materials Project"}, "values": {"longitudinal_sound_speed_of_a_polycrystal_in_km/s": 8.22, "shear_sound_speed_of_a_polycrystal_in_km/s": 4.97, "Debye_mean_of_the_sound_speeds_in_km/s": 5.49, "highest_sound_speed_in_any_direction_in_km/s": 8.39, "lowest_sound_speed_in_any_direction_in_km/s": 4.67, "acoustic_impedance_of_a_polycrystal_in_MRayl": 20.4, "Debye_temperature_from_the_elastic_constants_in_K": 603, "least_lattice_thermal_conductivity_at_300_K_by_Cahill's_model_in_W/(m_K)": 1.1, "lattice_thermal_conductivity_at_300_K_by_Slack's_formula_in_W/(m_K)": null}, "notes_on_the_results": {"notes": ["Sound, from the elastic constants by VASP's MS2: in a polycrystal 8.22 km/s lengthwise and 4.97 in shear, from a bulk modulus of 85.9 GPa, a shear modulus of 61.2 GPa and a density of 2.48 g/cm³. Its acoustic impedance is 20.4 MRayl.", "The three waves' speeds in km/s are 7.99, 5.18 and 5.18 along a. Over all directions they range from 4.67 to 8.39.", "Debye temperature: 603 K, from a mean speed of 5.49 km/s, which is over the single crystal's directions and weights the slowest waves most.", "Cahill's model gives 1.10 W/(m K) at 300 K for the conductivity that its lattice would have as a glass, which is roughly the least that it could have.", "In MS2 it is a metal, whose electrons carry and scatter heat, so Slack's estimate is left out."]}, "run_times": {"this_calculation": ["The learned potential PET-OMat, finite-difference Hessian to precondition DFT's relaxation, 2 runs (54 atoms): 16 to 18 s each on 4 vCPUs (AMD EPYC).", "VASP, MS2 relaxation in a fixed cell for the elastic constants, 2 runs (54 atoms, 6×6×6 k-mesh): 52 min (3 steps) and 87 min (5 steps) on 32 vCPUs.", "Together these used 74 vCPU-hours."]}}